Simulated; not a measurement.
{"formula": "C4H12Cl3N4O2Rh", "space_group": "P-1", "property": "band gap", "method": {"name": "HSE06, without phonons or spin–orbit coupling, but for the values that name the coupling", "program": "dft", "known_error": "In our tests on crystals of molecules or rare-gas atoms, HSE06's gap was 2 to 4.6 eV narrower than our G₀W₀'s and 3.8 narrower than one measured band gap, though 0.3 above one edge of absorption."}, "notes": ["If this gap lies between the filled and the empty d levels of Rh, excitations within that shell can absorb light far below it.", "Coordinates of k are in the reciprocal axes of the conventional cell."], "values": {"band_gap_eV": 4.2, "gap_type": "indirect, but nearly direct", "valence_top_at": "zone-boundary point k = (0, 0.5, 0.5)", "conduction_bottom_at": "zone-boundary point k = (0.5, 0.5, 0.5)", "least_direct_gap_eV": 4.23, "least_direct_gap_at": "zone-boundary point k = (0.5, 0.5, 0.5)", "band_gap_with_spin_orbit_eV": 4.17}, "structure": {"cell": {"a": 8.354, "b": 8.392, "c": 8.566, "alpha": 87.77, "beta": 79.98, "gamma": 81.58}, "sites": [["Rh", "1a", 0, 0, 0], ["Rh", "1g", 0, 0.5, 0.5], ["C", "2i", 0.2702, 0.4025, 0.6552], ["C", "2i", 0.3314, 0.8676, 0.903], ["C", "2i", 0.413, 0.3155, 0.7181], ["C", "2i", 0.496, 0.8065, 0.8146], ["O", "2i", 0.2485, 0.5612, 0.6814], ["O", "2i", 0.3198, 0.8458, 0.0598], ["N", "2i", 0.1036, 0.6465, 0.6238], ["N", "2i", 0.1511, 0.8883, 0.1442], ["N", "2i", 0.1731, 0.3426, 0.5815], ["N", "2i", 0.207, 0.934, 0.8445], ["H", "2i", 0.0281, 0.6875, 0.7279], ["H", "2i", 0.1234, 0.7765, 0.1865], ["H", "2i", 0.1486, 0.743, 0.5607], ["H", "2i", 0.1687, 0.9507, 0.2403], ["H", "2i", 0.199, 0.2216, 0.5583], ["H", "2i", 0.224, 0.9476, 0.7231], ["H", "2i", 0.3887, 0.322, 0.8473], ["H", "2i", 0.4076, 0.1532, 0.1321], ["H", "2i", 0.4349, 0.1901, 0.6823], ["H", "2i", 0.4931, 0.1531, 0.3086], ["H", "2i", 0.523, 0.3709, 0.6746], ["H", "2i", 0.5152, 0.675, 0.8197], ["Cl", "2i", 0.0927, 0.2442, 0.0353], ["Cl", "2i", 0.1949, 0.5362, 0.2747], ["Cl", "2i", 0.2402, 0.9724, 0.4729]], "relaxed_in": "r²SCAN+rVV10", "starting_structure": "a measured one from the Crystallography Open Database"}, "ground_state": {"method": "r²SCAN+rVV10", "program": "dft", "energy_above_hull_meV_per_atom": 253, "band_gap_eV": 2.85, "magnetic_order": "none"}, "notes_on_the_results": {"notes": ["The gap with spin–orbit coupling is HSE06's, less the 0.03 eV that the coupling takes from the gap in r²SCAN on this structure."]}, "run_times": {"this_property": ["HSE06 single point with band energies (52 atoms, 3×3×3 k-mesh, bands at 7 k-points): 24 s on 32 vCPUs (AMD EPYC).", "r²SCAN single point, 2 runs (52 atoms): 9 s (3×3×3 k-mesh) and 21 s (80 k-points) on 16 vCPUs (AMD EPYC).", "r²SCAN single point with band energies, 2 runs (52 atoms, 3×3×3 k-mesh): 23 s (bands at 60 k-points) and 26 s (bands at 79 k-points) on 16 vCPUs.", "r²SCAN+SOC single point with band energies (52 atoms, 3×3×3 k-mesh, with a search for the band edges over many further k-points): 27 s on 16 vCPUs (Intel Xeon).", "Together these used 41 vCPU-minutes.", "Of these, the runs added for a study of the band edges with spin–orbit coupling (methods run: r²SCAN, r²SCAN+SOC) used 28 vCPU-minutes.", "A calculation may also rest on runs that weren't added for it."]}}